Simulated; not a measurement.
{"formula": "C13H9IN2O6", "space_group": "P-1", "property": "electric field gradients and quadrupole couplings", "method": {"name": "r²SCAN+rVV10", "program": "dft", "known_error": "In our tests on 74 crystals, 83 quadrupole couplings of various elements lay typically 10% from the measured ones, and within 25% four times in five, though small ones can be far off."}, "notes": ["The gradients are for atoms at rest. Vzz is the tensor's principal value of largest size. A coupling is the size of eQVzz/h, for the isotope's tabulated quadrupole moment Q (Stone, IAEA, INDC(NDS)-0833, 2021). A site's number counts its element's sites in the structure's order.", "Spin–orbit coupling is left out, which can move the gradients at and beside I. In our tests it moved some heavy elements' by next to nothing, and Bi's in Bi₂Se₃ by over half.", "Our tests had no ²H, and no ¹⁴N in a molecule. Where water or a CH₃, NH₃ or NH₄ group turns, a measured coupling is an average, and can be far smaller.", "The remaining notes are on the crystal's structure and ground state.", "In a crystal of molecules, the gap in r²SCAN+rVV10 was typically 35 to 45% narrower than by G₀W₀ in our tests.", "With spin–orbit coupling a gap in r²SCAN+rVV10 is usually too narrow, so it needn't be nearer the real one than the gap without."], "caution": "Some of these results are doubtful; see the notes after them.", "values": {"sites": {"C1": {"Vzz_1e21_V_per_m2": 3.53, "asymmetry": 0.2}, "C2": {"Vzz_1e21_V_per_m2": 2.61, "asymmetry": 0.24}, "C3": {"Vzz_1e21_V_per_m2": 3.71, "asymmetry": 0.18}, "C4": {"Vzz_1e21_V_per_m2": 4.12, "asymmetry": 0.21}, "C5": {"Vzz_1e21_V_per_m2": -3.35, "asymmetry": 0.81}, "C6": {"Vzz_1e21_V_per_m2": 3.3, "asymmetry": 0.25}, "C7": {"Vzz_1e21_V_per_m2": -2.98, "asymmetry": 0.68}, "C8": {"Vzz_1e21_V_per_m2": 4.0, "asymmetry": 0.25}, "C9": {"Vzz_1e21_V_per_m2": 4.08, "asymmetry": 0.18}, "C10": {"Vzz_1e21_V_per_m2": -2.56, "asymmetry": 0.23}, "C11": {"Vzz_1e21_V_per_m2": 2.33, "asymmetry": 0.42}, "C12": {"Vzz_1e21_V_per_m2": -3.33, "asymmetry": 0.81}, "C13": {"Vzz_1e21_V_per_m2": 3.39, "asymmetry": 0.82}, "H1": {"Vzz_1e21_V_per_m2": 2.91, "asymmetry": 0.02, "isotope": "2H", "quadrupole_coupling_size_MHz": 0.201, "highest_NQR_line_MHz": 0.152}, "H2": {"Vzz_1e21_V_per_m2": 2.77, "asymmetry": 0.05, "isotope": "2H", "quadrupole_coupling_size_MHz": 0.191, "highest_NQR_line_MHz": 0.146}, "H3": {"Vzz_1e21_V_per_m2": 1.46, "asymmetry": 0.26, "isotope": "2H", "quadrupole_coupling_size_MHz": 0.101, "highest_NQR_line_MHz": 0.082}, "H4": {"Vzz_1e21_V_per_m2": 2.72, "asymmetry": 0.07, "isotope": "2H", "quadrupole_coupling_size_MHz": 0.188, "highest_NQR_line_MHz": 0.144}, "H5": {"Vzz_1e21_V_per_m2": 2.76, "asymmetry": 0.05, "isotope": "2H", "quadrupole_coupling_size_MHz": 0.191, "highest_NQR_line_MHz": 0.146}, "H6": {"Vzz_1e21_V_per_m2": 2.73, "asymmetry": 0.02, "isotope": "2H", "quadrupole_coupling_size_MHz": 0.188, "highest_NQR_line_MHz": 0.142}, "H7": {"Vzz_1e21_V_per_m2": 2.81, "asymmetry": 0.02, "isotope": "2H", "quadrupole_coupling_size_MHz": 0.194, "highest_NQR_line_MHz": 0.147}, "H8": {"Vzz_1e21_V_per_m2": 2.75, "asymmetry": 0.07, "isotope": "2H", "quadrupole_coupling_size_MHz": 0.19, "highest_NQR_line_MHz": 0.146}, "H9": {"Vzz_1e21_V_per_m2": 2.81, "asymmetry": 0.11, "isotope": "2H", "quadrupole_coupling_size_MHz": 0.194, "highest_NQR_line_MHz": 0.151}, "O1": {"Vzz_1e21_V_per_m2": -11.5, "asymmetry": 0.75, "isotope": "17O", "quadrupole_coupling_size_MHz": 7.11, "highest_NQR_line_MHz": 1.96}, "O2": {"Vzz_1e21_V_per_m2": -13.4, "asymmetry": 0.51, "isotope": "17O", "quadrupole_coupling_size_MHz": 8.32, "highest_NQR_line_MHz": 2.39}, "O3": {"Vzz_1e21_V_per_m2": -21.9, "asymmetry": 0.68, "isotope": "17O", "quadrupole_coupling_size_MHz": 13.5, "highest_NQR_line_MHz": 3.78}, "O4": {"Vzz_1e21_V_per_m2": -14.4, "asymmetry": 0.06, "isotope": "17O", "quadrupole_coupling_size_MHz": 8.94, "highest_NQR_line_MHz": 2.68}, "O5": {"Vzz_1e21_V_per_m2": -22.5, "asymmetry": 0.62, "isotope": "17O", "quadrupole_coupling_size_MHz": 13.9, "highest_NQR_line_MHz": 3.92}, "O6": {"Vzz_1e21_V_per_m2": 12.8, "asymmetry": 0.23, "isotope": "17O", "quadrupole_coupling_size_MHz": 7.95, "highest_NQR_line_MHz": 2.36}, "N1": {"Vzz_1e21_V_per_m2": -2.41, "asymmetry": 0.82, "isotope": "14N", "quadrupole_coupling_size_MHz": 1.19, "highest_NQR_line_MHz": 1.14}, "N2": {"Vzz_1e21_V_per_m2": -2.4, "asymmetry": 0.01, "isotope": "14N", "quadrupole_coupling_size_MHz": 1.19, "highest_NQR_line_MHz": 0.892}, "I": {"Vzz_1e21_V_per_m2": 121, "asymmetry": 0.11, "Vzz_axis": "towards a neighbouring C", "isotope": "127I", "quadrupole_coupling_size_MHz": 2010, "highest_NQR_line_MHz": 602}}}, "structure": {"cell": {"a": 7.909, "b": 8.318, "c": 11.524, "alpha": 89.35, "beta": 74.42, "gamma": 63.98}, "sites": [["C", "2i", 0.0013, 0.4315, 0.2985], ["C", "2i", 0.0071, 0.4493, 0.8015], ["C", "2i", 0.018, 0.2287, 0.9878], ["C", "2i", 0.0493, 0.9859, 0.697], ["C", "2i", 0.1285, 0.1193, 0.5185], ["C", "2i", 0.1367, 0.8676, 0.2666], ["C", "2i", 0.1497, 0.6138, 0.008], ["C", "2i", 0.1591, 0.5022, 0.0988], ["C", "2i", 0.1779, 0.2927, 0.7964], ["C", "2i", 0.1846, 0.9806, 0.5891], ["C", "2i", 0.1841, 0.1827, 0.8892], ["C", "2i", 0.1843, 0.7305, 0.3392], ["C", "2i", 0.3659, 0.0146, 0.8858], ["H", "2i", 0.0226, 0.1438, 0.0598], ["H", "2i", 0.0895, 0.8759, 0.7514], ["H", "2i", 0.0895, 0.6413, 0.505], ["H", "2i", 0.2198, 0.1244, 0.4313], ["H", "2i", 0.244, 0.8595, 0.1826], ["H", "2i", 0.293, 0.3794, 0.0911], ["H", "2i", 0.3075, 0.2563, 0.7197], ["H", "2i", 0.3256, 0.6119, 0.3161], ["H", "2i", 0.3649, 0.1221, 0.2138], ["O", "2i", 0.1334, 0.5044, 0.6015], ["O", "2i", 0.142, 0.2761, 0.2776], ["O", "2i", 0.3068, 0.6461, 0.8152], ["O", "2i", 0.3728, 0.9112, 0.962], ["O", "2i", 0.4695, 0.4207, 0.9007], ["O", "2i", 0.4851, 0.0076, 0.2095], ["N", "2i", 0.0523, 0.7422, 0.4442], ["N", "2i", 0.3212, 0.5572, 0.9009], ["I", "2i", 0.467, 0.7668, 0.5242]], "relaxed_in": "r²SCAN+rVV10", "starting_structure": "a measured one from the Crystallography Open Database"}, "ground_state": {"method": "r²SCAN+rVV10", "program": "dft", "energy_above_hull_meV_per_atom": 330, "magnetic_order": "none"}, "notes_on_the_results": {"notes": ["By Löwdin's projections, I's p orbital along the axis of Vzz holds 1.02 electrons, and the two across it 1.93 each on average. These counts move charge from anions to cations, so they compare only between sites with like neighbours, and to about 0.03 electron. In our tests such counts followed large changes of a gradient, but not always those of about 10%.", "Where the asymmetry is near 1, Vzz's sign and axis say little."]}, "run_times": {"this_property": ["r²SCAN+rVV10 single point with electric field gradients (62 atoms, 75 k-points): 31 s on 16 vCPUs (AMD EPYC).", "r²SCAN+rVV10 single point (62 atoms, 75 k-points): 44 s on 16 vCPUs (AMD EPYC).", "Together these used 20 vCPU-minutes."]}}